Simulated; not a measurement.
{"formula": "V2IBr3", "space_group": "C2/m", "property": "Bader charges", "method": {"name": "r²SCAN+U+rVV10 (U = 1 eV on V), with Bader's analysis of the density", "program": "our DFT code", "known_error": "In our tests on over 100 crystals, our DFT code's and VASP's mean charges of an element differed by 0.01 e in the median, and by about 0.3 e at most, in perchlorates, where our DFT code's match a calculation with all the electrons."}, "notes": ["A Bader charge is not an oxidation state: in a salt it's usually smaller, and in an alloy it also counts how the atoms share the space.", "Our own script averages the atoms' charges, and gives any maximum of the density on a bond between two like atoms of a non-metal or metalloid to those atoms.", "The values leave out spin–orbit coupling.", "The remaining notes are on the crystal's structure and ground state.", "In our tests on five chlorides and bromides, the gap in r²SCAN with a U was up to 1.5 eV too narrow.", "r²SCAN+U+rVV10 can choose the wrong magnetic order, or give one to a crystal that really has none."], "values": {"mean_charges_e": {"V": 1.31, "I": -0.59, "Br": -0.68}, "mean_basin_volumes_Å3": {"V": 12.4, "I": 39.8, "Br": 34.0}}, "structure": {"cell": {"a": 16.692, "b": 3.892, "c": 13.172, "beta": 128.52}, "sites": [["V", "4i", 0.248, 0, 0.1227], ["V", "4i", 0.2507, 0, 0.6225], ["I", "4i", 0.1173, 0, 0.1906], ["Br", "4i", 0.1398, 0, 0.7053], ["Br", "4i", 0.3644, 0, 0.544], ["Br", "4i", 0.3632, 0, 0.0497]], "relaxed_in": "r²SCAN+U+rVV10 (U = 1 eV on V)", "starting_structure": "a guess, made by putting other elements into another crystal's structure, and relaxing or resizing it with learned potentials"}, "ground_state": {"method": "r²SCAN+U+rVV10", "program": "our DFT code", "energy_above_hull_meV_per_atom": 14, "magnetic_order": "antiferromagnetic"}, "run_times": {"this_property": ["Our DFT code, r²SCAN+U+rVV10 single point with Bader charges (12 atoms, 120 k-points, spin-polarised): 57 s on 16 vCPUs (Intel Xeon)."]}}